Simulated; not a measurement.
{"formula": "CsMnScCl6", "space_group": "P312", "property": "refractive index and optical absorption", "method": {"name": "r²SCAN+U+rVV10 by independent particles, moved to HSE06's gap, without excitons, local fields, phonons or spin–orbit coupling", "program": "dft", "known_error": "We have no test on magnets, and in our tests on 54 other crystals with direct gaps over 1.2 eV, it missed the refractive index measured below the gap by 3% on average."}, "notes": ["In a magnet one shift for all transitions is crude, and those within an ion's own shell, which colour many such crystals, are missing.", "The onsets share the error of HSE06's gap. We have no test on such salts of divalent manganese, and in our tests on ten ionic halides without moments, to which it gave 4 to 6 eV, HSE06 was 1.1 to 2.6 eV narrower than the measured band gap.", "Coordinates of k are in the reciprocal axes of the conventional cell.", "The remaining notes are on the crystal's structure and ground state.", "In our tests on five chlorides and bromides, the gap in r²SCAN with a U was up to 1.5 eV too narrow.", "r²SCAN+U+rVV10 can choose the wrong magnetic order, or give one to a crystal that really has none."], "caution": "The crystal's structure or ground state is in some doubt; see the notes after the results.", "values": {"refractive_index_at_long_wavelengths": 1.67, "electronic_permittivity": 2.78, "refractive_index_at_589_nm": 1.69, "refractive_index_at_589_nm_by_polarisation": {"across c": 1.7, "along c": 1.69}, "birefringence_at_long_wavelengths": 0.007, "birefringence_at_589_nm": 0.009, "abbe_number": 36, "onset_of_direct_absorption_at_1_per_μm_eV": 4.68, "onset_above_band_gap_eV": 0.03, "onset_of_direct_absorption_at_10_per_μm_eV": 5.76, "direct_absorption_at_589_nm_per_μm": 0, "efficiency_of_an_ideal_solar_cell_0.5_μm_thick_by_direct_absorption_percent": 0.0}, "structure": {"cell": {"a": 6.518, "c": 7.732}, "sites": [["Cs", "1a", 0, 0, 0], ["Mn", "1d", "1/3", "2/3", 0.5], ["Sc", "1f", "2/3", "1/3", 0.5], ["Cl", "6l", 0.3734, 0.0052, 0.3137]], "relaxed_in": "r²SCAN+U+rVV10 (U = 1.7 eV on Mn)", "starting_structure": "a calculated one from the Alexandria database"}, "ground_state": {"method": "r²SCAN+U+rVV10", "program": "dft", "energy_above_hull_meV_per_atom": 32, "magnetic_order": "ferromagnetic", "kind_of_order_is_decided_in_this_method": false}, "notes_on_the_results": {"notes": ["Every transition is moved up by 1.13 eV, which makes the least direct gap 4.66 eV, as in HSE06. That is also its band gap.", "The transition across r²SCAN+U+rVV10's least direct gap, at a point near k = (0, 0, 0.08), is weak: its Kane energy 2|p|²/m is 0.22 eV, as a mean over polarisations (0.33 across c and 0.00 along c). That is summed over the 2 transitions within about 0.03 eV of the lowest. The first transition at that point whose mean Kane energy is 1 eV or more lies 1.31 eV higher.", "Some polarisation reaches 1 per μm at 4.67 eV, and at 4.85 eV all of them do, a spread of 0.17 eV. By axis, it is first reached at 4.67 eV across c and 4.85 eV along c.", "Up to 12 eV, the mean ε₂, smoothed by 0.1 eV, has peaks of 0.35 at 4.9 eV, 2.5 at 6.2 eV, 3.3 at 7.9 eV and 2.5 at 9.7 eV.", "The remaining notes are on the crystal's structure and ground state.", "The magnetic order is undecided, since the lowest states are too close to rank with confidence.", "The gap depends on the order: in r²SCAN+U+rVV10 and on the same k-points, another state, with opposed spins and no net moment, has a gap that is 0.06 eV wider."]}, "run_times": {"this_property": ["HSE06 single point with band energies (9 atoms, 3×3×3 k-mesh, bands at 6 k-points, spin-polarised): 57 s on 16 vCPUs (Intel Xeon).", "r²SCAN+U+rVV10 single point with independent-particle optics (9 atoms, 192 k-points, 101 bands, k·p interpolation between the k-points, spin-polarised): 24 s on 16 vCPUs (AMD EPYC).", "r²SCAN+U+rVV10 single point with independent-particle optics (9 atoms, 192 k-points, 1 k-point for the optics, 34 empty bands, spin-polarised): 25 s on 16 vCPUs (AMD EPYC).", "Together these used 28 vCPU-minutes."]}}